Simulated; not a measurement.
{"material": "amorphous SiO₂/largely crystalline HfO₂ with an oxide layer of 50% Li and 50% Lu", "family": "dipole layers between amorphous silica and largely crystalline hafnia", "design": {"dopant": "Li", "codopant": "Lu", "share": 50}, "added_cations_1e14_per_cm2": {"Li": 3.63, "Lu": 3.63}, "method": "Learned potentials made this structure. NEP89 quenched the two films, and PET-MAD relaxed them, and then, with every mass set to 25 u, melted the middle of the stack at 5000 K, held it at 3200 K for 4.5 ps, cooled it to 1400 K in 9 ps and then to 100 K, and relaxed it. r²SCAN at 500 eV (PAW, Γ point, dipole correction) then relaxed it for up to 12 steps, towards 0.12 eV/Å. Atoms tagged 0 stayed where the potentials put them, and those tagged 2 moved as one body. The undoped stacks' and crystalline oxides' values were calculated beforehand in the DFT code, with the same PAW files. A threshold shift is the vacuum step of a blank, which is the same stack with a layer of HfO₂, less this stack's.", "check_against_measurements": "This method missed its check: for six elements, differences between mean shifts were 0.32 V off, where 0.25 was allowed and predicting no change gives 0.44. That supports a large change's direction, and not its size. The other quantities are unchecked. No measured shift was compared for Li. No measured shift was compared for Lu.", "limits": "There is no silicon channel, gate metal or fixed charge, and the layer was put at the interface by hand. The potentials have no explicit long-range electrostatics. PET-MAD's energies favour large dipoles more than r²SCAN's do, so it probably exaggerates differences between layers. The slab's free faces can set its gap. The melt's height is fixed by an assumed volume for each oxide, which the added thickness mostly repeats.", "note": "This is one small glass. Its step scatters from glass to glass by 0.6 to 1.2 V, depending on the layer, so only the mean of many is a prediction. A state's shares are as the DFT code divides it among the atoms, and another division would give other shares.", "zero_of_the_shifts": "The blank only adds HfO₂ to HfO₂, which should shift nothing, yet its vacuum step lies 0.26 ± 0.05 V from that of the stack with no layer, for an unknown cause. So the zero of these shifts is unsure by about that much, and those from the blank were mostly more negative than the measured ones.", "threshold_shift_of_all_cells_V": {"mean": -0.632, "standard_error": 0.084, "cells": 128, "mean_from_the_stack_with_no_layer": -0.367}, "r2SCAN": {"vacuum_step_hafnia_less_silica_eV": -1.131, "slab_gap_eV": 4.303, "highest_filled_state_shares": {"O": 0.94, "Si": 0.02, "Hf": 0.03, "Li": 0.01, "Lu": 0.0}, "lowest_empty_state_shares": {"O": 0.38, "Si": 0.0, "Hf": 0.62, "Li": 0.0, "Lu": 0.0}, "threshold_shift_V": -0.775, "largest_force_left_eV_per_angstrom": 0.095, "dopants": {"Li": {"effective_coordination_number": 3.02, "oxygen_bond_angstrom": 2.028, "share_of_its_oxygens_on_Si": 0.62, "share_of_its_oxygens_on_Hf": 0.46}, "Lu": {"effective_coordination_number": 5.04, "oxygen_bond_angstrom": 2.194, "share_of_its_oxygens_on_Si": 0.5, "share_of_its_oxygens_on_Hf": 0.56}}, "Si_O_Si_bridges": 40, "oxygens_on_one_Si": 17, "O_O_bonds": 0}, "structure_from_the_learned_potentials": {"cell_angstrom": [10.5, 10.5, 28.0], "elements": "O O O O O Si O Si O O O O Si O Si O Si O Si O O O O Si O Si Si Si O Si O O O Si O Si Si O Si Si O O Si O O Si O Si O O O O O O O Si Si O O O O Si O O O O O O Si O O Si O Hf O O O O Hf Hf O O Hf O O Hf O O Hf O Hf O O O O O Hf O Hf O O O O O O O Hf O O O Hf Hf Hf O O Hf O Hf Hf O O O Hf Hf Hf O O O O O O Hf Hf Hf O O Hf O O O O O O Hf O Li Lu Li O Li O Lu O Lu O O Li Lu O O", "tags": "0001011101010110011000000001011011100000001011011100110001011111101111011222212112112211212122221211222212212112211212122211112221121112111112121111111111111111", "positions_angstrom": [[1.98, 3.914, 7.775], [7.871, 2.614, 7.893], [5.545, 5.747, 6.397], [4.092, 7.22, 8.974], [4.013, 0.08, 5.816], [10.081, 0.046, 10.776], [1.32, 7.06, 9.46], [6.791, 2.285, 11.23], [9.98, 6.447, 5.015], [6.976, 8.803, 12.54], [4.756, 4.007, 8.164], [2.933, 1.93, 12.904], [0.583, 4.335, 8.504], [4.777, 10.388, 12.41], [9.892, 0.222, 13.747], [0.914, 9.46, 8.754], [7.845, 2.907, 6.278], [9.098, 0.693, 9.626], [2.132, 0.016, 9.486], [8.814, 4.104, 5.756], [8.344, 1.584, 5.442], [6.611, 7.559, 8.074], [1.002, 4.284, 5.361], [5.262, 9.753, 6.433], [1.362, 9.98, 6.24], [8.335, 0.04, 5.964], [10.143, 5.045, 5.855], [6.098, 9.808, 11.659], [5.351, 8.254, 5.809], [2.784, 7.569, 9.903], [5.878, 8.715, 10.352], [2.798, 0.661, 8.068], [6.756, 0.659, 11.039], [3.33, 0.578, 12.041], [9.503, 0.573, 12.205], [9.176, 7.733, 5.653], [5.084, 4.227, 6.595], [10.095, 8.07, 6.95], [2.203, 3.553, 6.187], [0.196, 9.522, 7.305], [6.27, 3.27, 6.027], [4.989, 9.603, 8.02], [1.706, 2.418, 13.938], [9.394, 0.018, 7.22], [8.136, 2.877, 10.487], [4.973, 4.324, 9.813], [2.123, 1.965, 5.882], [0.101, 6.373, 10.343], [6.906, 4.999, 17.374], [2.872, 7.082, 11.466], [6.756, 10.362, 6.304], [8.835, 9.25, 5.036], [9.094, 6.671, 10.011], [2.909, 9.154, 10.02], [10.26, 2.956, 8.677], [2.582, 0.539, 6.469], [6.294, 7.138, 6.526], [3.361, 0.924, 10.454], [7.734, 7.048, 5.846], [5.968, 5.47, 10.362], [5.537, 2.835, 10.295], [5.582, 4.88, 16.429], [8.547, 0.324, 14.616], [6.613, 2.735, 12.773], [0.998, 0.766, 10.427], [10.331, 5.324, 7.458], [3.483, 4.458, 10.483], [0.606, 4.827, 10.038], [8.877, 2.248, 9.157], [1.169, 3.892, 13.303], [3.7, 4.014, 5.778], [5.348, 8.279, 8.881], [0.068, 9.211, 13.987], [1.851, 7.382, 21.458], [5.349, 0.699, 22.985], [0.101, 1.012, 21.159], [5.348, 3.506, 22.923], [2.1, 4.866, 18.758], [8.852, 2.132, 21.452], [1.28, 8.198, 15.662], [3.627, 1.717, 17.578], [1.849, 0.699, 22.98], [1.67, 1.182, 17.06], [7.304, 2.23, 17.273], [5.352, 8.759, 22.931], [5.352, 7.383, 21.462], [4.33, 4.822, 17.528], [0.617, 10.45, 18.307], [3.602, 10.048, 22.557], [1.817, 7.604, 19.317], [0.103, 10.05, 22.555], [1.88, 10.01, 15.978], [3.6, 1.013, 21.165], [8.851, 5.947, 22.982], [5.346, 5.945, 22.985], [7.105, 8.791, 20.98], [1.251, 8.341, 12.501], [0.101, 6.265, 21.163], [5.61, 1.145, 17.49], [5.158, 7.24, 19.172], [1.849, 5.946, 22.978], [3.6, 6.266, 21.162], [1.847, 3.506, 22.918], [7.1, 6.267, 21.17], [0.434, 1.422, 14.114], [3.594, 3.536, 20.968], [0.098, 4.795, 22.547], [7.359, 7.89, 16.94], [0.1, 8.786, 20.977], [4.072, 5.08, 13.233], [0.194, 3.611, 18.809], [3.597, 4.796, 22.549], [5.35, 2.132, 21.456], [9.011, 2.445, 19.377], [0.401, 6.325, 11.992], [7.102, 10.049, 22.561], [5.479, 2.663, 19.187], [1.85, 2.131, 21.449], [6.821, 8.328, 18.726], [1.854, 8.757, 22.926], [8.85, 3.508, 22.921], [0.096, 3.537, 20.964], [9.626, 5.092, 13.616], [3.515, 3.34, 18.845], [0.162, 8.699, 18.89], [6.081, 10.093, 18.501], [7.099, 3.54, 20.97], [7.101, 1.017, 21.171], [8.852, 8.758, 22.934], [9.17, 4.871, 18.446], [10.461, 7.784, 17.123], [7.099, 4.797, 22.554], [7.487, 3.558, 18.768], [3.286, 6.574, 18.392], [8.794, 7.819, 19.29], [8.856, 0.7, 22.982], [2.574, 5.117, 12.097], [1.841, 2.297, 19.309], [8.4, 3.922, 14.56], [2.286, 9.963, 12.536], [0.317, 2.645, 17.137], [3.61, 8.79, 20.975], [9.911, 6.295, 15.045], [8.852, 7.385, 21.463], [5.537, 6.043, 15.328], [4.411, 1.632, 9.157], [6.176, 4.74, 13.62], [7.243, 9.36, 14.454], [2.031, 7.286, 14.032], [3.73, 6.521, 14.779], [5.714, 0.807, 15.583], [7.41, 2.067, 15.047], [7.932, 5.807, 12.747], [8.782, 6.378, 16.895], [2.826, 7.25, 16.654], [2.411, 2.409, 15.372], [4.265, 2.102, 15.016], [7.359, 6.947, 11.082], [10.335, 8.969, 11.134], [5.623, 3.534, 15.475]]}, "structure_after_r2SCAN": {"cell_angstrom": [10.5, 10.5, 28.0], "elements": "O O O O O Si O Si O O O O Si O Si O Si O Si O O O O Si O Si Si Si O Si O O O Si O Si Si O Si Si O O Si O O Si O Si O O O O O O O Si Si O O O O Si O O O O O O Si O O Si O Hf O O O O Hf Hf O O Hf O O Hf O O Hf O Hf O O O O O Hf O Hf O O O O O O O Hf O O O Hf Hf Hf O O Hf O Hf Hf O O O Hf Hf Hf O O O O O O Hf Hf Hf O O Hf O O O O O O Hf O Li Lu Li O Li O Lu O Lu O O Li Lu O O", "tags": "0001011101010110011000000001011011100000001011011100110001011111101111011222212112112211212122221211222212212112211212122211112221121112111112121111111111111111", "positions_angstrom": [[1.98, 3.914, 7.775], [7.871, 2.614, 7.893], [5.545, 5.747, 6.397], [4.155, 7.218, 8.964], [4.013, 0.08, 5.816], [10.142, 0.136, 10.805], [1.428, 7.056, 9.409], [6.82, 2.313, 11.199], [9.98, 6.447, 5.015], [7.108, 8.853, 12.498], [4.756, 4.007, 8.164], [3.056, 2.02, 12.797], [0.583, 4.335, 8.504], [4.852, 10.419, 12.39], [10.124, 0.373, 13.788], [0.914, 9.46, 8.754], [7.845, 2.907, 6.278], [9.122, 0.724, 9.661], [2.155, 0.025, 9.468], [8.814, 4.104, 5.756], [8.344, 1.584, 5.442], [6.611, 7.559, 8.074], [1.002, 4.284, 5.361], [5.262, 9.753, 6.433], [1.362, 9.98, 6.24], [8.335, 0.04, 5.964], [10.143, 5.045, 5.855], [6.182, 9.844, 11.657], [5.351, 8.254, 5.809], [2.863, 7.598, 9.879], [5.916, 8.761, 10.342], [2.798, 0.661, 8.068], [6.819, 0.695, 11.018], [3.43, 0.636, 11.986], [9.688, 0.73, 12.257], [9.176, 7.733, 5.653], [5.084, 4.227, 6.595], [10.095, 8.07, 6.95], [2.203, 3.553, 6.187], [0.196, 9.522, 7.305], [6.27, 3.27, 6.027], [4.989, 9.603, 8.02], [1.907, 2.582, 13.854], [9.394, 0.018, 7.22], [8.161, 2.923, 10.475], [5.055, 4.382, 9.793], [2.123, 1.965, 5.882], [0.2, 6.417, 10.291], [7.328, 5.319, 17.169], [2.967, 7.17, 11.447], [6.756, 10.362, 6.304], [8.835, 9.25, 5.036], [9.22, 6.778, 9.921], [2.958, 9.178, 9.966], [10.26, 2.956, 8.677], [2.582, 0.539, 6.469], [6.294, 7.138, 6.526], [3.421, 0.944, 10.402], [7.734, 7.048, 5.846], [6.079, 5.507, 10.322], [5.565, 2.883, 10.29], [5.978, 5.171, 16.264], [8.797, 0.415, 14.681], [6.663, 2.764, 12.742], [1.045, 0.825, 10.375], [10.331, 5.324, 7.458], [3.568, 4.556, 10.446], [0.621, 4.848, 10.026], [8.881, 2.263, 9.155], [1.329, 4.021, 13.202], [3.7, 4.014, 5.778], [5.377, 8.305, 8.885], [0.34, 9.394, 14.048], [2.299, 7.756, 21.265], [5.797, 1.073, 22.793], [0.549, 1.387, 20.966], [5.796, 3.88, 22.731], [2.522, 5.237, 18.597], [9.3, 2.506, 21.26], [1.851, 8.624, 15.593], [4.016, 2.115, 17.409], [2.297, 1.074, 22.788], [2.058, 1.569, 16.938], [7.682, 2.5, 17.102], [5.801, 9.134, 22.739], [5.8, 7.758, 21.27], [4.761, 5.196, 17.401], [0.97, 10.758, 18.074], [4.05, 10.422, 22.364], [2.266, 7.974, 19.135], [0.551, 10.424, 22.362], [2.456, 10.439, 15.822], [4.049, 1.388, 20.973], [9.3, 6.321, 22.79], [5.794, 6.32, 22.793], [7.553, 9.166, 20.788], [1.324, 8.423, 12.493], [0.549, 6.64, 20.971], [5.966, 1.474, 17.382], [5.627, 7.59, 19.002], [2.298, 6.32, 22.786], [4.049, 6.641, 20.97], [2.295, 3.881, 22.726], [7.548, 6.641, 20.978], [0.659, 1.584, 14.156], [4.042, 3.91, 20.776], [0.546, 5.17, 22.355], [7.736, 8.33, 16.702], [0.549, 9.161, 20.785], [4.254, 5.214, 13.178], [0.627, 4.023, 18.636], [4.045, 5.17, 22.357], [5.798, 2.506, 21.264], [9.455, 2.8, 19.189], [0.525, 6.422, 11.935], [7.55, 10.424, 22.369], [5.9, 3.028, 19.021], [2.298, 2.505, 21.257], [7.244, 8.711, 18.533], [2.302, 9.132, 22.734], [9.298, 3.882, 22.729], [0.544, 3.912, 20.772], [9.786, 5.202, 13.457], [3.935, 3.715, 18.675], [0.584, 9.014, 18.692], [6.451, 10.446, 18.427], [7.547, 3.915, 20.778], [7.549, 1.391, 20.979], [9.301, 9.133, 22.742], [9.57, 5.226, 18.288], [10.964, 8.066, 16.915], [7.547, 5.171, 22.362], [7.918, 3.86, 18.554], [3.756, 6.938, 18.258], [9.22, 8.16, 19.054], [9.304, 1.074, 22.79], [2.736, 5.22, 12.083], [2.254, 2.653, 19.124], [8.587, 3.97, 14.291], [2.357, 10.042, 12.453], [0.718, 3.042, 16.985], [4.058, 9.164, 20.783], [9.978, 6.381, 14.891], [9.3, 7.76, 21.27], [5.91, 6.281, 15.113], [4.268, 1.859, 9.107], [6.389, 4.855, 13.457], [7.568, 9.281, 14.756], [2.273, 7.481, 14.011], [4.061, 6.728, 14.638], [5.95, 1.023, 15.516], [7.636, 2.178, 14.859], [8.094, 5.906, 12.579], [9.164, 6.756, 16.775], [3.395, 7.656, 16.526], [2.698, 2.726, 15.229], [4.537, 2.332, 14.97], [7.481, 7.067, 10.974], [10.365, 9.062, 11.185], [5.919, 3.771, 15.407]]}, "run_times": ["melt and quench of 2 cells with the learned potential PET-MAD, 64 runs (160 atoms): 1,886 to 5,383 s each on 4 vCPUs (AMD EPYC, Intel Xeon).", "r²SCAN relaxation, 128 runs (160 atoms): 102 to 1,441 s each on 16 vCPUs (AMD EPYC, Intel Xeon).", "HSE06 single point, 4 runs (160 atoms): 375 to 519 s each on 16 vCPUs (AMD EPYC)."]}